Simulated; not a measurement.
{"subject": "A step of wet etching: the Si–Si bond of Si(OH)₃–Si(SiH₃)(GeH₃)₂, attacked in water by F⁻, with 3 further water molecules", "context": "The cluster is a free molecule that stands for one site of SiGe, with no lattice to hold it. The etchant is met in ammonium fluoride and buffered HF. Clusters and etchants are crossed systematically, so this needn't be a workable etch, and one step's rate isn't a film's etch rate.", "cluster_smiles": "O[Si:1](O)(O)[Si:2]([SiH3])([GeH3])[GeH3]", "etchant_smiles": "[F-:3]", "numbered_atoms": "1 is the centre, 2 leaves it, and 3 or an atom like it attacks. Protons on N, O, S and halogens are free to move, so the names are of the starting forms.", "total_charge": -1, "method": {"search": "A learned potential (OrbMol-v2), with a correction for the solvent that we fitted to DFT, searched at random for the complexes, intermediates and saddles, with protons passing directly or by way of the other molecules. It kept only paths on which the named etchant breaks the named bond, though a water may bind the centre too, and which leave the cluster's other bonds whole. So an attack by another of the molecules, on another bond or on a capping group may be faster. Most of that search ran on a quicker network that we taught to copy the potential, which then refined the lowest. All structures are closed shells, so no path by way of radicals, or of the solid's own electrons and holes, was searched.", "structures_and_vibrations": "B3LYP-D4 in PySCF, in a C-PCM continuum of water with SMD's radii (but at least 2 Å for metals), then converged the lowest candidates, followed each saddle downhill to both its ends by relaxations in short steps, and gave the vibrations, by differences of its forces. Its basis is def2-SVP on H to F, and def2-TZVP on heavier atoms without the main groups' f functions, with diffuse functions on N, chalcogens and halogens. Every structure, vibration and energy here is from DFT or beyond. ", "energies": "Final energies are single points by PySCF, in the def2-TZVPD basis with density fitting, in SMD's continuum of water at 25 °C, with SMD18's radii for Br and I and at least 2 Å for each metal. Elements past Kr have def2's scalar-relativistic core potentials, and there is no other relativity, no spin–orbit coupling and no counterpoise correction. The second continuum is C-PCM, with 1.2 times the van der Waals radii (1.32 Å for H, and at least 2.4 Å for metals) and no surface tensions. The values in a vacuum are on the same structures. There most ions with two or more negative charges don't bind their last electrons, which only the basis holds in. CCSD(T) is a composite estimate of its basis limit in a vacuum, with ωB97M-V's solvation energy added: Hartree–Fock in quadruple zeta, MP2's correlation extrapolated from triple and quadruple zeta (both by PySCF), and Psi4's DLPNO-CCSD(T) less its local MP2 in triple zeta, with its normal cut-offs, but for a tight one on pairs and looser ones on triples. The bases are jun-cc-pV(n+d)Z for H, B to F and Al to Cl, cc-pwCVnZ for the d block, and aug-cc-pwCVnZ less its highest diffuse shell for the heavier p block, with core potentials from Cu on. The d block's outer cores and the heavier p block's d shells are correlated, and other cores are frozen. On 14 small reactions of ours, the local approximation was 0.014 eV (0.6% of their mean size) from canonical CCSD(T) on average, and at most 0.04 eV (3%), and bound every complex a little too weakly.", "charges_and_bond_orders": "Charges, Wiberg's bond orders (both in intrinsic atomic orbitals) and frontier levels are ωB97M-V's in SMD. Atoms are numbered by their lines in that point's own structure, and angles are in degrees.", "free_energies": "A free energy adds to each method's energy the zero-point and thermal terms of a rigid rotor and harmonic oscillator, with Grimme's free-rotor entropy for soft modes, at 1 mol/L. Each state is the lowest arrangement that was found for it, with no symmetry number or entropy of conformers, so values are for one bond. Changes of conformer and of hydrogen bonds, the moves of protons away from an intermediate's centre or within the reactants' and products' complexes, and a metal's uptake of water are all taken to be fast.", "barriers_and_rates": "The barrier is the largest rise in free energy along the path, from the separate reactants, their complex, or any intermediate that is reached before that rise's top. B3LYP-D4, with estimated thermal terms, judges which minima off the path are so reached. But where such a minimum seemed deep enough to raise the barrier, and its way in lay within about 30 kJ/mol of that top, ωB97M-V at 25 °C settles it for all methods. Every method's barrier is along the path that is lowest by ωB97M-V, which needn't be its own lowest. Rates are Eyring's, with no tunnelling or recrossing. The continuum is that of pure water at 25 °C at every temperature, which is a rough stand-in for a hot or concentrated bath, and its own entropy is counted in the energy. Bringing molecules together costs a gas's entropy here, so a barrier from the separate reactants probably grows too fast with temperature, by roughly 15 kJ/mol in 100 K, and these rates give no reliable activation energy."}, "known_errors": "These calculations missed their check against measurements, in every method. On 31 measured rates of molecules in water, ωB97M-V's barriers are 13 kJ/mol (17%) off on average, which is over a hundredfold in rate. It orders 49 of 53 clearly different pairs of molecules' rates rightly, but its differences are about as far off as the measured ones are large. Against 19 etch rates of Si, Ge and their compounds, each taken as one site's barrier, it's 27 kJ/mol (30%) off, and orders only 16 of 21 clear pairs rightly, so it doesn't predict selectivities. Its 22 activation energies are 30 kJ/mol (51%) too low on average. No molecule tested an oxidation, fluoride's attack on Si, or any bond of Si or Ge but Si–O, and nothing tested HfO₂, ZrO₂, a low-k film or any III–V compound but AlN. For Si–Si and Si–H bonds, ωB97M-V's barriers are 4 kJ/mol (5%) off on average against five etch rates of silicon, in baths with no oxidant. In our own tests, three new searches in place of the one, with an earlier and less thorough way of following them up, moved 102 barriers by 4 kJ/mol (6%) on average, 13 of them by over 10, and by at most 26. Converging and vibrating the structures again in a triple-zeta basis on every atom moved 21 smaller cases' barriers by 1.2 kJ/mol (1.4%) on average, and by at most 4. The forces leave out the grid's response. Adding it, on a finer grid, moved 34 structures' free energies by 0.3 kJ/mol on average (0.4% of a typical barrier), and by at most 3.", "separate_reactants": {"about": "The zero of every level is the cluster alone at 1 mol/L, and the etchant together with its waters at 1 mol/L, each in the continuum.", "cluster": {"centre": "Si2", "centre's_charge": 1.59, "centre's_neighbours": [{"atoms": "Si2–Si5", "group": "Si(Ge)(Ge)(Si), which leaves", "length_ang": 2.329, "bond_order": 0.88, "charge": -0.2}, {"atoms": "Si2–O1", "group": "OH", "length_ang": 1.65, "bond_order": 0.74, "charge": -0.91, "hydrogen_bonds_accepted": 0, "angle_from_the_leaving_atom": 114}, {"atoms": "Si2–O3", "group": "OH", "length_ang": 1.65, "bond_order": 0.74, "charge": -0.91, "hydrogen_bonds_accepted": 0, "angle_from_the_leaving_atom": 114}, {"atoms": "Si2–O4", "group": "OH", "length_ang": 1.65, "bond_order": 0.76, "charge": -0.91, "hydrogen_bonds_accepted": 0, "angle_from_the_leaving_atom": 106}], "highest_filled_eV": -9.524, "lowest_empty_eV": 0.748, "imaginary_modes_counted_as_real_per_cm": ["32i"]}, "etchant_with_its_waters": {"molecules": "F⁻ + 3 H₂O", "highest_filled_eV": -11.043, "imaginary_modes_counted_as_real_per_cm": ["44i"]}}, "mechanism": "associative: the centre takes a new group, and the bond breaks afterwards", "lowest_path_found": [{"point": "the reactants' complex", "molecules": "Ge₂Si₃H₁₂O₃ + F⁻ + 3 H₂O", "free_energy_at_25_C_kJ_per_mol": {"ωB97M-V": 15.3, "PBE0-D3(BJ)": 10.0, "r²SCAN-D4": 5.3, "LC-ωPBE-D3(BJ)": 19.0, "ωB97M-V in C-PCM": 4.8}, "energy_without_thermal_terms_by_ωB97M-V_kJ_per_mol": -60.2, "centre": "Si2", "centre's_charge": 1.55, "centre's_neighbours": [{"atoms": "Si2–Si5", "group": "Si(Ge)(Ge)(Si), which leaves", "length_ang": 2.332, "bond_order": 0.89, "charge": -0.17}, {"atoms": "Si2–O1", "group": "OH", "length_ang": 1.647, "bond_order": 0.77, "charge": -0.95, "hydrogen_bonds_accepted": 0, "angle_from_the_leaving_atom": 108}, {"atoms": "Si2–O3", "group": "OH", "length_ang": 1.647, "bond_order": 0.77, "charge": -0.95, "hydrogen_bonds_accepted": 0, "angle_from_the_leaving_atom": 108}, {"atoms": "Si2–O4", "group": "OH", "length_ang": 1.646, "bond_order": 0.77, "charge": -0.95, "hydrogen_bonds_accepted": 0, "angle_from_the_leaving_atom": 108}]}, {"point": "saddle 1", "what": "Between the two ends of its descents, Si2–F9 forms.", "unstable_mode_per_cm": "138i", "that_mode_mostly_changes": ["Si2–F9"], "free_energy_at_25_C_kJ_per_mol": {"ωB97M-V": 36.4, "PBE0-D3(BJ)": 44.0, "r²SCAN-D4": 36.6, "LC-ωPBE-D3(BJ)": 46.0, "ωB97M-V in C-PCM": 42.1}, "energy_without_thermal_terms_by_ωB97M-V_kJ_per_mol": -48.9, "centre": "Si2", "centre's_charge": 1.59, "centre's_neighbours": [{"atoms": "Si2–Si5", "group": "Si(Ge)(Ge)(Si), which leaves", "length_ang": 2.337, "bond_order": 0.84, "charge": -0.18}, {"atoms": "Si2–O1", "group": "OH", "length_ang": 1.663, "bond_order": 0.73, "charge": -0.91, "hydrogen_bonds_accepted": 0, "angle_from_the_leaving_atom": 118}, {"atoms": "Si2–O3", "group": "OH", "length_ang": 1.681, "bond_order": 0.68, "charge": -0.88, "hydrogen_bonds_accepted": 1, "angle_from_the_leaving_atom": 117}, {"atoms": "Si2–O4", "group": "OH", "length_ang": 1.677, "bond_order": 0.69, "charge": -0.96, "hydrogen_bonds_accepted": 0, "angle_from_the_leaving_atom": 104}, {"atoms": "Si2–F9", "group": "F", "length_ang": 2.23, "bond_order": 0.2, "charge": -0.7, "hydrogen_bonds_accepted": 1, "angle_from_the_leaving_atom": 80}]}, {"point": "intermediate 1", "what": "an adduct", "molecules": "Ge₂Si₃H₁₂O₃F⁻ + 3 H₂O", "free_energy_at_25_C_kJ_per_mol": {"ωB97M-V": 20.2, "PBE0-D3(BJ)": 28.9, "r²SCAN-D4": 22.5, "LC-ωPBE-D3(BJ)": 30.5, "ωB97M-V in C-PCM": 22.7}, "energy_without_thermal_terms_by_ωB97M-V_kJ_per_mol": -61.6, "centre": "Si2", "centre's_charge": 1.6, "centre's_neighbours": [{"atoms": "Si2–Si5", "group": "Si(Ge)(Ge)(Si), which leaves", "length_ang": 2.359, "bond_order": 0.82, "charge": -0.18}, {"atoms": "Si2–O1", "group": "OH", "length_ang": 1.695, "bond_order": 0.67, "charge": -0.88, "hydrogen_bonds_accepted": 1, "angle_from_the_leaving_atom": 122}, {"atoms": "Si2–O3", "group": "OH", "length_ang": 1.747, "bond_order": 0.58, "charge": -0.9, "hydrogen_bonds_accepted": 1, "angle_from_the_leaving_atom": 92}, {"atoms": "Si2–O4", "group": "OH", "length_ang": 1.684, "bond_order": 0.71, "charge": -0.92, "hydrogen_bonds_accepted": 0, "angle_from_the_leaving_atom": 121}, {"atoms": "Si2–F9", "group": "F", "length_ang": 1.831, "bond_order": 0.4, "charge": -0.64, "hydrogen_bonds_accepted": 1, "angle_from_the_leaving_atom": 87}]}, {"point": "saddle 2", "what": "Between the two ends of its descents, Si2–Si5 breaks.", "unstable_mode_per_cm": "102i", "that_mode_mostly_changes": ["Si2–Si5"], "free_energy_at_25_C_kJ_per_mol": {"ωB97M-V": 29.7, "PBE0-D3(BJ)": 33.5, "r²SCAN-D4": 26.2, "LC-ωPBE-D3(BJ)": 49.9, "ωB97M-V in C-PCM": 24.1}, "energy_without_thermal_terms_by_ωB97M-V_kJ_per_mol": -54.2, "centre": "Si2", "centre's_charge": 1.77, "centre's_neighbours": [{"atoms": "Si2–Si5", "group": "Si(Ge)(Ge)(Si), which leaves", "length_ang": 2.727, "bond_order": 0.5, "charge": -0.37}, {"atoms": "Si2–O1", "group": "OH", "length_ang": 1.666, "bond_order": 0.7, "charge": -0.9, "hydrogen_bonds_accepted": 1, "angle_from_the_leaving_atom": 92}, {"atoms": "Si2–O3", "group": "OH", "length_ang": 1.675, "bond_order": 0.71, "charge": -0.91, "hydrogen_bonds_accepted": 0, "angle_from_the_leaving_atom": 88}, {"atoms": "Si2–O4", "group": "OH", "length_ang": 1.677, "bond_order": 0.71, "charge": -0.91, "hydrogen_bonds_accepted": 0, "angle_from_the_leaving_atom": 88}, {"atoms": "Si2–F9", "group": "F", "length_ang": 1.682, "bond_order": 0.5, "charge": -0.65, "hydrogen_bonds_accepted": 0, "angle_from_the_leaving_atom": 177}]}, {"point": "intermediate 2", "what": "an intermediate with the bond broken and a new group on the centre", "molecules": "SiH₃O₃F + Ge₂Si₂H₉⁻ + 3 H₂O", "free_energy_at_25_C_kJ_per_mol": {"ωB97M-V": -11.2, "PBE0-D3(BJ)": -8.1, "r²SCAN-D4": -15.2, "LC-ωPBE-D3(BJ)": 20.4, "ωB97M-V in C-PCM": -18.6}, "energy_without_thermal_terms_by_ωB97M-V_kJ_per_mol": -85.4, "centre": "Si2", "centre's_charge": 1.99, "centre's_neighbours": [{"atoms": "Si2–Si5", "group": "Si(Ge)(Ge)(Si), which leaves", "length_ang": 4.054, "bond_order": 0, "charge": -0.41}, {"atoms": "Si2–O1", "group": "OH", "length_ang": 1.618, "bond_order": 0.79, "charge": -0.94, "hydrogen_bonds_accepted": 0, "angle_from_the_leaving_atom": 91}, {"atoms": "Si2–O3", "group": "OH", "length_ang": 1.618, "bond_order": 0.79, "charge": -0.94, "hydrogen_bonds_accepted": 0, "angle_from_the_leaving_atom": 84}, {"atoms": "Si2–O4", "group": "OH", "length_ang": 1.635, "bond_order": 0.74, "charge": -0.91, "hydrogen_bonds_accepted": 1, "angle_from_the_leaving_atom": 50}, {"atoms": "Si2–F9", "group": "F", "length_ang": 1.614, "bond_order": 0.61, "charge": -0.59, "hydrogen_bonds_accepted": 0, "angle_from_the_leaving_atom": 153}], "imaginary_modes_counted_as_real_per_cm": ["43i"]}, {"point": "saddle 3", "what": "Between the two ends of its descents, H15 moves from O4 to Si5.", "unstable_mode_per_cm": "1475i", "that_mode_mostly_changes": ["O4–H15", "Si5–H15"], "free_energy_at_25_C_kJ_per_mol": {"ωB97M-V": 11.5, "PBE0-D3(BJ)": 9.0, "r²SCAN-D4": -5.9, "LC-ωPBE-D3(BJ)": 33.0, "ωB97M-V in C-PCM": 9.6}, "energy_without_thermal_terms_by_ωB97M-V_kJ_per_mol": -54.8, "centre": "Si2", "centre's_charge": 1.95, "centre's_neighbours": [{"atoms": "Si2–Si5", "group": "Si(Ge)(Ge)(Si), which leaves", "length_ang": 4.0, "bond_order": 0, "charge": -0.23}, {"atoms": "Si2–O1", "group": "OH", "length_ang": 1.632, "bond_order": 0.76, "charge": -0.95, "hydrogen_bonds_accepted": 0, "angle_from_the_leaving_atom": 97}, {"atoms": "Si2–O3", "group": "OH", "length_ang": 1.635, "bond_order": 0.76, "charge": -0.95, "hydrogen_bonds_accepted": 0, "angle_from_the_leaving_atom": 83}, {"atoms": "Si2–O4", "group": "OH", "length_ang": 1.602, "bond_order": 0.86, "charge": -1.01, "hydrogen_bonds_accepted": 1, "angle_from_the_leaving_atom": 45}, {"atoms": "Si2–F9", "group": "F", "length_ang": 1.627, "bond_order": 0.59, "charge": -0.6, "hydrogen_bonds_accepted": 0, "angle_from_the_leaving_atom": 153}], "other_changing_bonds": [{"atoms": "O4–H15", "length_ang": 1.301, "bond_order": 0.34}, {"atoms": "Si5–H15", "length_ang": 1.796, "bond_order": 0.58}]}, {"point": "the products' complex", "molecules": "SiH₂O₃F⁻ + Ge₂Si₂H₁₀ + 3 H₂O", "free_energy_at_25_C_kJ_per_mol": {"ωB97M-V": -71.9, "PBE0-D3(BJ)": -52.2, "r²SCAN-D4": -70.4, "LC-ωPBE-D3(BJ)": -53.0, "ωB97M-V in C-PCM": -69.8}, "energy_without_thermal_terms_by_ωB97M-V_kJ_per_mol": -139.2, "centre": "Si2", "centre's_charge": 1.92, "centre's_neighbours": [{"atoms": "Si2–Si5", "group": "SiH(Ge)(Ge)(Si), which leaves", "length_ang": 4.087, "bond_order": 0, "charge": 0.09}, {"atoms": "Si2–O1", "group": "OH", "length_ang": 1.654, "bond_order": 0.7, "charge": -0.93, "hydrogen_bonds_accepted": 0}, {"atoms": "Si2–O3", "group": "OH", "length_ang": 1.639, "bond_order": 0.74, "charge": -0.95, "hydrogen_bonds_accepted": 0}, {"atoms": "Si2–O4", "group": "O", "length_ang": 1.574, "bond_order": 0.99, "charge": -1.1, "hydrogen_bonds_accepted": 2}, {"atoms": "Si2–F9", "group": "F", "length_ang": 1.638, "bond_order": 0.58, "charge": -0.61, "hydrogen_bonds_accepted": 0}]}], "barrier": {"at_25_C_kJ_per_mol": {"ωB97M-V": 36.4, "PBE0-D3(BJ)": 44.0, "r²SCAN-D4": 36.6, "LC-ωPBE-D3(BJ)": 49.9, "ωB97M-V in C-PCM": 42.1}, "range_over_the_methods_kJ_per_mol": 13.5, "that_range_as_percent_of_ωB97M-V's_barrier": 37, "by_ωB97M-V_it_runs": "from the separate reactants to saddle 1", "its_parts_by_ωB97M-V_kJ_per_mol": {"energy_in_a_vacuum": -135.7, "the_continuum": 86.8, "zero_point_energy": 18.7, "thermal_enthalpy": -6.5, "minus_T_times_entropy": 73.1}, "the_same_rise_by_the_structures'_B3LYP-D4_kJ_per_mol": 53.6}, "rates": [{"celsius": 25, "barrier_by_ωB97M-V_kJ_per_mol": 36.4, "log10_of_the_rate_per_second_with_1_mol_per_L_of_etchant": {"ωB97M-V": 6.4, "PBE0-D3(BJ)": 5.1, "r²SCAN-D4": 6.4, "LC-ωPBE-D3(BJ)": 4.0, "ωB97M-V in C-PCM": 5.4}, "log10_of_the_dilute_rate_constant_from_the_separate_reactants_by_ωB97M-V_L_per_mol_s": 6.4}, {"celsius": 80, "barrier_by_ωB97M-V_kJ_per_mol": 49.0, "log10_of_the_rate_per_second_with_1_mol_per_L_of_etchant": {"ωB97M-V": 5.6, "PBE0-D3(BJ)": 4.5, "r²SCAN-D4": 5.6, "LC-ωPBE-D3(BJ)": 3.6, "ωB97M-V in C-PCM": 4.8}}], "net_reaction": {"about": "That bond's reaction with the neutral reagent, between separate molecules in the continuum with no explicit water, each at 1 mol/L but for water, which is pure. Against eight measured equilibria, ωB97M-V's net reactions are 28 kJ/mol (109%) too favourable for the four in which HF replaces a borate's OH, and 6 (47%) off on average for the rest. Against the NBS tables (Wagman et al., J. Phys. Chem. Ref. Data 11, Suppl. 2, 1982), ωB97M-V in SMD hydrates a lone HF 14 kJ/mol (43%) too weakly, and a water 4 kJ/mol (16%) too strongly, which by itself makes the side with HF too high.", "smiles": "F + O[Si](O)(O)[Si]([SiH3])([GeH3])[GeH3] >> O[Si](O)(O)F + [SiH3][SiH]([GeH3])[GeH3]", "free_energy_at_25_C_kJ_per_mol": {"ωB97M-V": -148.7, "PBE0-D3(BJ)": -127.6, "r²SCAN-D4": -146.1, "LC-ωPBE-D3(BJ)": -131.7, "CCSD(T)": -147.4, "ωB97M-V in C-PCM": -150.6}, "energy_without_thermal_terms_by_ωB97M-V_kJ_per_mol": -132.9}, "starts_in_the_search": 9017, "series": ["Si(OH)₃ bound to a larger piece of Si or SiGe, in which what changes is the group that leaves", "Si(OH)₃–Si(SiH₃)(GeH₃)₂ with each etchant"], "structures_ang": {"the separate cluster": ["O 2.295 1.696 -0.668", "Si 1.050 1.460 0.389", "O 1.892 1.345 1.803", "O 0.004 2.736 0.398", "Si -0.239 -0.419 -0.098", "Si 1.203 -2.253 -0.294", "Ge -1.801 -0.771 1.679", "Ge -1.390 -0.039 -2.160", "H 2.082 1.806 -1.607", "H 1.396 1.192 2.622", "H 0.343 3.627 0.582", "H 1.978 -2.443 0.961", "H 2.163 -2.046 -1.411", "H 0.435 -3.497 -0.563", "H -1.061 -0.944 3.022", "H -2.755 0.435 1.801", "H -2.645 -2.037 1.421", "H -0.389 0.322 -3.277", "H -2.169 -1.298 -2.593", "H -2.391 1.125 -2.009"], "the reactants' complex": ["O 0.975 -1.153 0.726", "Si -0.048 -0.077 0.014", "O -1.363 0.188 0.969", "O -0.509 -0.613 -1.473", "Si 1.089 1.942 -0.251", "Si 1.592 2.829 1.855", "Ge -0.276 3.484 -1.464", "Ge 3.115 1.559 -1.460", "F -2.109 -3.766 0.515", "O -3.391 -1.552 0.788", "O -0.121 -3.209 2.049", "O -0.992 -3.235 -1.740", "H 0.580 -1.910 1.244", "H -2.137 -0.439 0.893", "H -0.668 -1.592 -1.592", "H 0.348 3.088 2.629", "H 2.334 4.113 1.735", "H 2.433 1.883 2.637", "H -0.611 2.929 -2.865", "H 0.441 4.839 -1.647", "H -1.605 3.744 -0.723", "H 4.033 0.577 -0.701", "H 2.814 0.956 -2.849", "H 3.897 2.874 -1.671", "H -2.936 -2.437 0.662", "H -3.902 -1.410 -0.023", "H -0.919 -3.453 1.492", "H -0.481 -2.926 2.903", "H -0.167 -3.740 -1.785", "H -1.415 -3.493 -0.868"], "saddle 1": ["O -2.714 0.745 1.638", "Si -1.196 0.863 0.969", "O -0.850 2.285 0.141", "O -0.378 1.171 2.400", "Si -0.204 -1.090 0.156", "Si -1.717 -2.469 -0.968", "Ge 0.766 -2.336 1.957", "Ge 1.624 -0.612 -1.316", "F -2.408 0.539 -0.875", "O 2.371 1.375 2.025", "O -1.511 0.976 -3.276", "O 1.800 2.960 -0.153", "H -3.364 0.573 0.938", "H -1.288 2.296 -0.726", "H 0.602 1.230 2.325", "H -1.211 -3.873 -1.001", "H -3.036 -2.503 -0.282", "H -1.927 -2.055 -2.380", "H 1.955 -1.579 2.594", "H 1.303 -3.708 1.485", "H -0.258 -2.612 3.083", "H 1.336 0.589 -2.247", "H 2.906 -0.278 -0.522", "H 1.944 -1.826 -2.218", "H 2.640 0.499 1.708", "H 2.291 1.926 1.208", "H -1.848 0.781 -2.359", "H -0.556 0.822 -3.217", "H 0.835 2.756 -0.103", "H 2.092 2.555 -0.984"], "intermediate 1": ["O 1.492 1.381 1.492", "Si 0.136 1.587 0.496", "O -0.973 1.168 1.779", "O -0.474 3.151 0.367", "Si -0.683 -0.153 -0.872", "Si -2.954 -0.606 -0.526", "Ge 0.475 -2.219 -0.513", "Ge -0.421 0.359 -3.191", "F 1.291 1.983 -0.869", "O -1.063 -1.241 3.025", "O 1.747 -0.942 3.012", "O 3.424 0.420 -1.481", "H 2.332 1.560 1.044", "H -0.949 1.774 2.536", "H -0.016 3.682 -0.300", "H -3.770 0.637 -0.618", "H -3.479 -1.552 -1.550", "H -3.208 -1.212 0.808", "H 2.000 -2.011 -0.365", "H 0.263 -3.188 -1.700", "H -0.014 -2.946 0.760", "H 1.052 0.260 -3.646", "H -1.238 -0.605 -4.084", "H -0.906 1.793 -3.512", "H -1.268 -1.914 2.358", "H -1.074 -0.382 2.527", "H 0.800 -1.183 3.098", "H 1.711 -0.116 2.478", "H 2.648 0.988 -1.287", "H 3.118 -0.474 -1.265"], "saddle 2": ["O -1.599 0.286 1.468", "Si -1.164 1.732 0.763", "O -2.141 2.417 -0.413", "O 0.289 2.444 1.203", "Si 0.180 0.451 -1.235", "Si 1.171 1.982 -2.722", "Ge -1.083 -0.908 -2.764", "Ge 2.071 -0.946 -0.700", "F -1.966 2.600 1.960", "O -1.009 -2.294 0.858", "O 0.977 -2.216 2.771", "O -0.433 -0.147 3.916", "H -1.344 -0.575 1.058", "H -1.974 2.125 -1.319", "H 1.064 2.157 0.703", "H 1.900 1.362 -3.868", "H 0.160 2.904 -3.323", "H 2.162 2.856 -2.026", "H -0.307 -1.351 -4.034", "H -1.595 -2.216 -2.105", "H -2.345 -0.165 -3.277", "H 2.706 -0.569 0.666", "H 3.227 -0.866 -1.734", "H 1.701 -2.447 -0.594", "H -0.239 -2.363 1.475", "H -0.672 -2.572 -0.006", "H 0.537 -1.474 3.256", "H 1.763 -1.816 2.367", "H -0.947 0.056 3.096", "H -1.090 -0.447 4.561"], "intermediate 2": ["O -1.803 -1.928 2.295", "Si -1.673 -2.325 0.731", "O -0.186 -2.874 0.410", "O -2.168 -1.169 -0.314", "Si -0.090 1.310 -0.118", "Si 0.458 2.787 -1.865", "Ge 0.035 2.922 1.670", "Ge 2.134 0.410 0.135", "F -2.752 -3.505 0.516", "O 0.795 -2.527 -2.035", "O -1.567 -1.548 -3.039", "O 0.229 -0.597 3.409", "H -1.054 -1.427 2.721", "H 0.197 -2.763 -0.510", "H -1.622 -0.316 -0.271", "H -0.660 3.733 -2.176", "H 0.717 2.057 -3.146", "H 1.659 3.661 -1.668", "H -1.128 3.955 1.633", "H 1.330 3.784 1.764", "H -0.088 2.273 3.084", "H 3.294 1.426 0.364", "H 2.594 -0.414 -1.107", "H 2.272 -0.597 1.318", "H 1.436 -1.802 -1.951", "H 0.016 -2.131 -2.500", "H -1.507 -0.667 -3.440", "H -1.912 -1.389 -2.133", "H 0.996 -0.698 2.819", "H 0.053 0.360 3.404"], "saddle 3": ["O -1.742 -2.152 2.289", "Si -1.651 -2.296 0.666", "O -0.181 -2.901 0.283", "O -2.044 -0.997 -0.186", "Si 0.117 1.216 -0.068", "Si 0.418 2.456 -2.041", "Ge -0.056 2.908 1.630", "Ge 2.321 0.318 0.284", "F -2.754 -3.452 0.360", "O 0.728 -2.288 -2.197", "O -1.678 -1.157 -2.859", "O 0.156 -0.624 3.476", "H -1.061 -1.584 2.733", "H 0.178 -2.695 -0.621", "H -1.167 -0.039 -0.111", "H -0.808 3.228 -2.400", "H 0.701 1.557 -3.199", "H 1.536 3.445 -1.996", "H -1.325 3.784 1.459", "H 1.141 3.892 1.693", "H -0.166 2.297 3.055", "H 3.429 1.384 0.496", "H 2.797 -0.545 -0.916", "H 2.403 -0.620 1.519", "H 1.395 -1.593 -2.076", "H -0.072 -1.821 -2.547", "H -1.644 -0.251 -3.201", "H -1.900 -1.062 -1.894", "H 0.977 -0.731 2.966", "H -0.045 0.324 3.403"], "the products' complex": ["O -0.590 -1.304 2.274", "Si -0.928 -2.356 1.042", "O 0.451 -2.704 0.227", "O -2.171 -1.883 0.202", "Si 0.784 1.222 0.057", "Si 1.355 2.584 -1.761", "Ge -0.097 2.555 1.835", "Ge 2.721 0.046 0.819", "F -1.243 -3.770 1.808", "O 0.694 -1.773 -2.312", "O -1.951 -1.171 -2.309", "O -3.449 0.362 0.837", "H 0.312 -1.306 2.625", "H 0.565 -2.358 -0.695", "H -0.261 0.268 -0.381", "H 0.174 3.341 -2.257", "H 1.892 1.776 -2.888", "H 2.397 3.566 -1.358", "H -1.559 2.960 1.540", "H 0.728 3.849 2.008", "H -0.075 1.793 3.176", "H 3.256 -0.932 -0.246", "H 2.430 -0.748 2.110", "H 3.841 1.062 1.137", "H 0.846 -2.496 -2.939", "H -0.259 -1.520 -2.433", "H -2.097 -0.213 -2.331", "H -2.056 -1.430 -1.338", "H -2.774 1.050 0.930", "H -2.938 -0.472 0.621"]}, "run_times": ["search by a learned potential (OrbMol-v2) plus a model of solvation (30 atoms): 704 s on 32 vCPUs (Intel Xeon).", "convergence of saddles, with the descents to their ends, by B3LYP-D4 in C-PCM water, in PySCF, 3 runs (30 atoms): 1,147 to 1,625 s each on 16 vCPUs (AMD EPYC, Intel Xeon).", "relaxation of the lowest candidates by B3LYP-D4 in C-PCM water, in PySCF, 4 runs (30 atoms): 686 to 1,269 s each on 16 vCPUs (AMD EPYC, Intel Xeon).", "vibrations by B3LYP-D4 in C-PCM water, in PySCF, 7 runs (30 atoms): 918 to 1,155 s each on 32 vCPUs (AMD EPYC).", "search by a learned potential (OrbMol-v2) plus a model of solvation, 3 runs (10 to 20 atoms): 23 to 239 s each on 16 vCPUs (AMD EPYC, Intel Xeon).", "relaxation of the lowest candidates by B3LYP-D4 in C-PCM water, in PySCF (20 atoms): 490 s on 8 vCPUs (AMD EPYC).", "vibrations by B3LYP-D4 in C-PCM water, in PySCF, 2 runs (14 to 20 atoms): 206 to 478 s each on 16 vCPUs (AMD EPYC, Intel Xeon).", "relaxation of the lowest candidates by B3LYP-D4 in C-PCM water, in PySCF, 4 runs (2 to 14 atoms): 12 to 149 s each on 4 vCPUs (AMD EPYC, Intel Xeon).", "vibrations by B3LYP-D4 in C-PCM water, in PySCF, 3 runs (2 to 10 atoms): 7 to 75 s each on 4 vCPUs (AMD EPYC, Intel Xeon).", "search by a learned potential (OrbMol-v2) plus a model of solvation, 2 runs (2 to 8 atoms): 11 to 142 s each on 4 vCPUs (AMD EPYC).", "def2-TZVPD single points in PySCF, in four functionals in SMD water, and in ωB97M-V also in C-PCM and a vacuum, 7 runs (30 atoms): 908 to 1,194 s each on 8 vCPUs (AMD EPYC, Intel Xeon).", "def2-TZVPD single points in PySCF, in four functionals in SMD water, and in ωB97M-V also in C-PCM and a vacuum, 5 runs (2 to 20 atoms): 11 to 472 s each on 4 vCPUs (AMD EPYC, Intel Xeon)."]}